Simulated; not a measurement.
{"formula": "Rb2Na2GeS4", "space_group": "C2/c", "property": "refractive index and optical absorption", "method": {"name": "r²SCAN+rVV10 by independent particles, moved to HSE06's gap, without excitons, local fields, phonons or spin–orbit coupling", "program": "dft", "known_error": "In our tests on 54 crystals with direct gaps over 1.2 eV, it missed the refractive index measured below the gap by 3% on average, while Abbe numbers were about a quarter too high, and absorption near the edge was often only half the measured."}, "notes": ["The onsets share the error of HSE06's gap. In our tests on 150 semiconductors to which it gave 1 to 4 eV, HSE06 missed the measured gap by 0.3 eV on average, and was up to about 1 eV too narrow in ionic ones.", "The remaining notes are on the crystal's structure and ground state.", "The gap in r²SCAN+rVV10 is typically 20 to 30% too narrow, by our tests."], "structure": {"cell": {"a": 7.582, "b": 21.09, "c": 6.851, "beta": 115.89}, "sites": [["Rb", "4e", 0, 0.0602, 0.25], ["Rb", "4e", 0, 0.816, 0.25], ["Na", "4e", 0, 0.2606, 0.25], ["Na", "4e", 0, 0.4589, 0.25], ["Ge", "4e", 0, 0.6212, 0.25], ["S", "8f", 0.1793, 0.3189, 0.6356], ["S", "8f", 0.2113, 0.4376, 0.0179]], "relaxed_in": "r²SCAN+rVV10", "starting_structure": "a guess, made by putting other elements into another crystal's structure, and relaxing or resizing it with learned potentials"}, "values": {"refractive_index_at_long_wavelengths": 1.92, "electronic_permittivity": 3.68, "refractive_index_at_589_nm": 1.98, "refractive_index_at_589_nm_by_polarisation": {"at 8° from c": 1.97, "along b": 1.98, "nearly perpendicular to the bc plane": 1.99}, "birefringence_at_long_wavelengths": 0.018, "birefringence_at_589_nm": 0.02, "abbe_number": 20, "onset_of_direct_absorption_at_1_per_μm_eV": 3.87, "onset_above_band_gap_eV": 0.34, "onset_of_direct_absorption_at_10_per_μm_eV": 4.28, "direct_absorption_at_589_nm_per_μm": 0, "efficiency_of_an_ideal_solar_cell_0.5_μm_thick_by_direct_absorption_percent": 0.3}, "ground_state": {"method": "r²SCAN+rVV10", "program": "dft", "energy_above_hull_meV_per_atom": 0, "magnetic_order": "none"}, "notes_on_the_results": {"notes": ["Every transition is moved up by 0.67 eV, which makes the least direct gap 3.53 eV, as in HSE06. That is also its band gap.", "The transition across r²SCAN+rVV10's least direct gap, at Γ, is weak: its Kane energy 2|p|²/m is 0.19 eV, as a mean over polarisations. The first transition at that point whose mean Kane energy is 1 eV or more lies 0.28 eV higher.", "Direct absorption that is under 1 per μm, but can still matter in a thick piece, begins at the least direct gap of 3.53 eV.", "Some polarisation reaches 1 per μm at 3.82 eV, and at 4.02 eV all of them do, a spread of 0.20 eV. The first polarisation lies along b and the last at 39° from a, 90° apart.", "Up to 11 eV, the mean ε₂, smoothed by 0.1 eV, has peaks of 2.1 at 4.8 eV and 7.3 at 7.0 eV."]}, "run_times": {"this_property": ["HSE06 single point with band energies (18 atoms, 24 k-points, bands at 3 k-points): 34 s on 32 vCPUs (Intel Xeon).", "r²SCAN+rVV10 single point with independent-particle optics (18 atoms, 40 k-points, 162 bands, k·p interpolation between the k-points): 23 s on 16 vCPUs (AMD EPYC).", "r²SCAN+rVV10 single point with independent-particle optics (18 atoms, 40 k-points, 1 k-point for the optics, 38 empty bands): 19 s on 16 vCPUs (AMD EPYC).", "Together these used 29 vCPU-minutes."]}}